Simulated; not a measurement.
{"formula": "Cs3Rb2KH6", "space_group": "C2/m", "property": "electric field gradients and quadrupole couplings", "method": {"name": "r²SCAN+rVV10", "program": "dft", "known_error": "In our tests on 74 crystals, 83 quadrupole couplings of various elements lay typically 10% from the measured ones, and within 25% four times in five, though small ones can be far off."}, "notes": ["The gradients are for atoms at rest. Vzz is the tensor's principal value of largest size. A coupling is the size of eQVzz/h, for the isotope's tabulated quadrupole moment Q (Stone, IAEA, INDC(NDS)-0833, 2021). A site's number counts its element's sites in the structure's order.", "Our tests had no ²H.", "The remaining notes are on the crystal's structure and ground state.", "The gap in r²SCAN+rVV10 is typically 20 to 30% too narrow, by our tests."], "structure": {"cell": {"a": 18.746, "b": 4.261, "c": 8.625, "beta": 104.19}, "sites": [["Cs", "2a", 0, 0, 0], ["Cs", "4i", 0.3329, 0, 0.6646], ["Rb", "4i", 0.3346, 0, 0.1691], ["K", "2c", 0, 0, 0.5], ["H", "4i", 0.1586, 0, 0.5894], ["H", "4i", 0.17, 0, 0.0749], ["H", "4i", 0.4975, 0, 0.2685]], "relaxed_in": "r²SCAN+rVV10", "starting_structure": "a calculated one from the Alexandria database"}, "values": {"sites": {"Cs1": {"Vzz_1e21_V_per_m2": -5.46, "asymmetry": 0.66, "isotope": "133Cs", "quadrupole_coupling_size_MHz": 0.453, "highest_NQR_line_MHz": 0.093}, "Cs2": {"Vzz_1e21_V_per_m2": -6.16, "asymmetry": 0.3, "isotope": "133Cs", "quadrupole_coupling_size_MHz": 0.511, "highest_NQR_line_MHz": 0.108}, "Rb": {"Vzz_1e21_V_per_m2": 2.21, "asymmetry": 0.29, "isotope": "87Rb", "quadrupole_coupling_size_MHz": 7.13, "highest_NQR_line_MHz": 3.62}, "K": {"Vzz_1e21_V_per_m2": 0.77, "asymmetry": 0.29, "Vzz_axis": "at 71° to the line to its nearest atom, an H", "isotope": "39K", "quadrupole_coupling_size_MHz": 1.12, "highest_NQR_line_MHz": 0.569}, "H1": {"Vzz_1e21_V_per_m2": -0.011, "asymmetry": 0.16, "isotope": "2H", "quadrupole_coupling_size_MHz": 0.0007, "highest_NQR_line_MHz": 0.0006}, "H2": {"Vzz_1e21_V_per_m2": 0.0}, "H3": {"Vzz_1e21_V_per_m2": 0.012, "asymmetry": 0.11, "isotope": "2H", "quadrupole_coupling_size_MHz": 0.0008, "highest_NQR_line_MHz": 0.0006}}}, "ground_state": {"method": "r²SCAN+rVV10", "program": "dft", "energy_above_hull_meV_per_atom": 13, "magnetic_order": "none"}, "notes_on_the_results": {"notes": ["At H2, Vzz is under 0.005 in size, and is counted as zero."]}, "run_times": {"this_property": ["r²SCAN+rVV10 single point with electric field gradients (12 atoms, 135 k-points): 8 s on 16 vCPUs (Intel Xeon)."]}}